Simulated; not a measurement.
{"formula": "Ca3Pt3Tl2Pb", "space_group": "Amm2", "property": "relaxed structure and formation energy", "method": {"name": "r²SCAN", "program": "dft", "known_error": "On alloys and other crystals with few anions or none in our tests, it missed measured formation enthalpies by 0.05 eV per atom and volumes by 1.5% on average. Its competing phases and elements may have used any of our builds. Put on one zero, their energies agreed within 0.13 meV per atom in nine of ten, but about one magnetic run in fifty ended in another state."}, "notes": ["A learned potential took the relaxation's first steps, and DFT finished it. No distortion of lower symmetry was looked for, except any that an order of spins or orbitals brings, so the crystal may be unstable against one.", "The hull is built from a list of measured and predicted phases of these elements, in the same method. Most of those were relaxed by a learned potential and then loosely by DFT, which in a few left the potential's cell as it was.", "In our tests the cohesive energies of 22 transition metals missed by 0.4 eV per atom on average, and a compound carries its elements' errors in proportion.", "Without spin–orbit coupling, which lowers free atoms of Tl, Pb, Bi and Po, the cohesive energy is too high.", "The states at the Fermi level are averaged over about 0.1 eV.", "A label such as Ca1 counts that element's sites, in the structure's order.", "The formation energy is relative to fcc Ca, fcc Pt, hcp Tl and fcc Pb.", "Our list of phases has no other structure of this formula, so none was compared."], "structure": {"cell": {"a": 4.023, "b": 13.435, "c": 7.679}, "sites": [["Ca", "2a", 0, 0, 0], ["Ca", "4d", 0, 0.2032, 0.3986], ["Pt", "2a", 0, 0, 0.5993], ["Pt", "4e", 0.5, 0.165, 0.1028], ["Tl", "4e", 0.5, 0.1331, 0.7305], ["Pb", "2b", 0.5, 0, 0.339]], "relaxed_in": "r²SCAN", "before_relaxation": {"source": "a calculated one from the Open Quantum Materials Database", "space_group": "Amm2", "cell": {"a": 4.039, "b": 13.514, "c": 7.735}, "sites": [["Ca", "2a", 0, 0, 0], ["Ca", "4d", 0, 0.2034, 0.3979], ["Pt", "2a", 0, 0, 0.5994], ["Pt", "4e", 0.5, 0.1648, 0.1024], ["Tl", "4e", 0.5, 0.1329, 0.7301], ["Pb", "2b", 0.5, 0, 0.3385]]}}, "values": {"formation_energy_eV_per_atom": -0.757, "energy_above_hull_meV_per_atom": 2, "cohesive_energy_eV_per_atom": 4.12, "band_gap_eV": 0.0, "states_at_fermi_level_per_eV_per_atom": 0.4, "unenhanced_sommerfeld_coefficient_mJ_per_K2_per_mol_of_atoms": 0.95, "density_g_per_cm3": 10.57, "volume_Å3_per_atom": 23.06, "magnetic_order": "none", "formation_energy_with_spin_orbit_eV_per_atom": -0.734, "band_gap_with_spin_orbit_eV": 0.0, "states_at_fermi_level_with_spin_orbit_per_eV_per_atom": 0.42, "dimensions_of_bonding": 3, "is_polar": true, "nearest_neighbours_Å": {"Pt–Pb": 2.84, "Pt–Tl": 2.87, "Ca–Pt": 3.08}, "neighbours": {"Ca1": "5 Pt (1 at 3.08 and 4 at 3.10 Å), 2 Pb at 3.29 Å and 4 Tl at 3.39 Å", "Ca2": "5 Pt (2 at 3.08, 2 at 3.11 and 1 at 3.14 Å), 4 Tl (2 at 3.25 and 2 at 3.38 Å) and 2 Pb at 3.42 Å", "Pt1": "2 Pb at 2.84 Å, 4 Tl at 2.87 Å and 3 Ca (1 at 3.08 and 2 at 3.14 Å)", "Pt2": "1 Pb at 2.86 Å, 2 Tl at 2.89 Å and 6 Ca (2 at 3.08, 2 at 3.10 and 2 at 3.11 Å)", "Tl": "4 Pt (2 at 2.87 and 2 at 2.89 Å), 6 Ca (2 at 3.25, 2 at 3.38 and 2 at 3.39 Å) and 1 Pb at 3.50 Å", "Pb": "4 Pt (2 at 2.84 and 2 at 2.86 Å), 6 Ca (2 at 3.29 and 4 at 3.42 Å) and 2 Tl at 3.50 Å"}, "shortest_distances_of_other_pairs_Å": {"Tl–Tl": 3.58}, "lowest_mixture_of_other_formulas": [{"formula": "CaPtTl", "space_group": "P-62m", "share_of_atoms": 0.667, "formation_energy_eV_per_atom": -0.738, "structure_is_from": "OQMD"}, {"formula": "CaPtPb", "space_group": "Pnma", "share_of_atoms": 0.333, "formation_energy_eV_per_atom": -0.802, "structure_is_from": "the Materials Project"}], "energy_above_that_mixture_meV_per_atom": 2}, "notes_on_the_results": {"notes": ["The values with spin–orbit coupling rest on a further run, with no atom moved. All the others leave it out. In our tests on four compounds of Pb, formation energies lay 0.12 eV per atom below measured enthalpies on average without the coupling, and 0.03 below with it. The coupling's change in the states at the Fermi level is only rough, above all near a band's edge, since its tetrahedra aren't corrected for the bands' curvature.", "No lower state came from starting with parallel spins."]}, "run_times": {"relaxation_and_ground_state": ["The learned potential PET-MAD, first guess at the structure, which DFT may not use (9 atoms): 8 s on 4 vCPUs (Intel Xeon).", "r²SCAN single point, 5 runs (9 atoms): from 14 s (168 k-points, light settings) to 46 s (168 k-points, spin-polarised, light settings) on 4 vCPUs (Intel Xeon), summing to 2.5 min.", "r²SCAN relaxation (9 atoms, 180 k-points, 5 steps): 12 s on 16 vCPUs (Intel Xeon).", "r²SCAN single point with band energies (9 atoms, 210 k-points, bands at 197 k-points): 31 s on 16 vCPUs (Intel Xeon).", "r²SCAN single point with density of states (9 atoms, 96 k-points, 768-point k-mesh for the density of states): 12 s on 16 vCPUs (Intel Xeon).", "r²SCAN+SOC single point with density of states (9 atoms, 96 k-points, 768-point k-mesh for the density of states): 59 s on 16 vCPUs (Intel Xeon).", "Together these used 41 vCPU-minutes."]}}